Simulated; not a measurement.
{"formula": "KNaPuBr6", "space_group": "P-31c", "property": "refractive index and optical absorption", "method": {"name": "r²SCAN+rVV10 by independent particles, moved to HSE06's gap, without excitons, local fields, phonons or spin–orbit coupling", "program": "dft", "known_error": "We have no test on magnets, and in our tests on 54 other crystals with direct gaps over 1.2 eV, it missed the refractive index measured below the gap by 3% on average."}, "notes": ["Spin–orbit coupling, which is left out, splits a partly filled f shell, and may change the gap and this spectrum markedly.", "The onsets share the error of HSE06's gap. We have no test on such magnets, and in our tests on four magnetic dioxides of actinides HSE06 missed the measured gap by 0.3 eV on average.", "The remaining notes are on the crystal's structure and ground state.", "A partly filled 5f shell has several states in r²SCAN, and a calculation can end in one that is up to 0.1 eV per atom above the lowest, with another gap and another ranking of the magnetic orders.", "r²SCAN puts the filled 5f levels of plutonium too high and the empty ones too low, so the real gap may be much wider than r²SCAN's, as it was by 1.5 to 2 eV in our tests of three dioxides.", "r²SCAN+rVV10 can choose the wrong magnetic order, or give one to a crystal that really has none."], "caution": "Some of these results are doubtful; see the notes after them.", "structure": {"cell": {"a": 7.393, "c": 13.403}, "sites": [["K", "2b", 0, 0, 0], ["Na", "2c", "1/3", "2/3", 0.25], ["Pu", "2d", "2/3", "1/3", 0.25], ["Br", "12i", 0.017, 0.3734, 0.6314]], "relaxed_in": "r²SCAN+rVV10", "starting_structure": "a calculated one from the Alexandria database"}, "values": {"refractive_index_at_long_wavelengths": 1.81, "electronic_permittivity": 3.26, "refractive_index_at_589_nm": 1.9, "refractive_index_at_589_nm_by_polarisation": {"across c": 1.91, "along c": 1.88}, "birefringence_at_long_wavelengths": 0.043, "birefringence_at_589_nm": 0.086, "abbe_number": null, "onset_of_direct_absorption_at_1_per_μm_eV": 2.29, "onset_above_band_gap_eV": 0.1, "onset_of_direct_absorption_at_10_per_μm_eV": 3.06, "direct_absorption_at_589_nm_per_μm": 0, "efficiency_of_an_ideal_solar_cell_0.5_μm_thick_by_direct_absorption_percent": 13.3}, "ground_state": {"method": "r²SCAN+rVV10", "program": "dft", "energy_above_hull_meV_per_atom": 20, "magnetic_order": "ferromagnetic", "kind_of_order_is_decided_in_this_method": false}, "notes_on_the_results": {"notes": ["Every transition is moved up by 1.20 eV, which makes the least direct gap 2.23 eV, as in HSE06. The band gap in HSE06 is 2.19 eV, and without phonons nothing is absorbed between the two.", "The transition across r²SCAN+rVV10's least direct gap, at Γ, is forbidden or nearly so: its Kane energy 2|p|²/m is under 0.01 eV. The first transition at that point whose mean Kane energy is 1 eV or more lies 2.64 eV higher.", "Some polarisation reaches 1 per μm at 2.27 eV, and at 2.64 eV all of them do, a spread of 0.37 eV. By axis, it is first reached at 2.28 eV across c and 2.54 eV along c. In between, the strongest absorption falls back to 1.3 per μm, at 2.52 eV.", "Up to 9 eV, the mean ε₂, smoothed by 0.1 eV, has 5 peaks, of which the lowest in energy and the most prominent are 1.1 at 3.1 eV, 1.9 at 4.9 eV, 3.3 at 6.4 eV and 3.0 at 7.7 eV.", "The mean index rises by 0.1010 from 656 to 486 nm, for an Abbe number of 8.9, which doesn't count, since the crystal absorbs at or near those wavelengths.", "Sunlight (AM1.5G) offers 10.8 mA/cm² above the band gap of 2.19 eV, of which a film 500 nm thick on a mirror, with no reflection at its front, absorbs 7.7. With only the radiative loss of a perfect absorber with that gap, a film's efficiency would be 13.3%. That is as uncertain as the absorption near the edge.", "The shift exceeds the gap that it corrects, so the strength of the absorption near the edge is uncertain. Where that absorption is strong, the index is uncertain too, even at long wavelengths. In a magnet one shift for all transitions is crude, and those within an ion's own shell, which colour many such crystals, are missing. Its magnetic order, with its orbitals, has less symmetry than the given structure, and so adds to any difference between polarisations. Domains, or warmth, would average that part out. With Pu, spin–orbit coupling could lower the edge by anything from almost nothing to about 1.2 eV, and no value from this spectrum is corrected for that. If p, d or f levels of Pu form a band edge, spin–orbit coupling mixes them, which can brighten a weak or forbidden transition, though not one that parity forbids, and can shrink the spread between polarisations. r²SCAN+rVV10 misplaces the f levels of Pu, so the transitions from or to them are unreliable.", "The order of its spins splits polarisations that the given structure makes alike, so the spread of the onsets is unsure, and the birefringence may owe something to that order.", "The remaining notes are on the crystal's structure and ground state.", "The ground state's moments on plutonium are the spins alone, without the orbital moments that spin–orbit coupling brings. The real moments on plutonium, and their order, may be quite different, or they may vanish.", "The magnetic order is undecided, since the lowest states are too close to rank with confidence.", "A distortion to a lower symmetry strains the crystal by up to 1.2% and shifts atoms by up to 0.05 Å, which is averaged out in the structure that is given."]}, "run_times": {"this_property": ["HSE06 single point with band energies, 2 runs (18 atoms, 16 k-points, bands at 4 k-points, spin-polarised): 13 to 40 min each on 32 vCPUs (Intel Xeon).", "PBEsol+U single point, 3 runs (18 atoms, 4 k-points, spin-polarised): 22 s to 2.0 min each on 4 vCPUs (Intel Xeon), summing to 4.2 min.", "PBEsol+U search for the lowest filling of the orbitals (18 atoms, 4 k-points, spin-polarised, light settings): 10 min on 4 vCPUs (Intel Xeon).", "r²SCAN+rVV10 single point with independent-particle optics, 2 runs (18 atoms, 60 k-points, spin-polarised): 1.9 min (1 k-point for the optics, 55 empty bands) and 19 min (132 empty bands, k·p interpolation between the k-points) on 16 vCPUs (Intel Xeon).", "Together these used 35 vCPU-hours."]}}